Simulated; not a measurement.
{"formula": "K2TlUBr6", "space_group": "C2/m", "property": "Bader charges", "method": {"name": "r²SCAN+U (U = 1 eV on uranium), with Bader's analysis of the density", "program": "our DFT code", "known_error": "In our tests on over 100 crystals, our DFT code's and VASP's mean charges of an element differed by 0.01 e in the median, and by about 0.3 e at most, in perchlorates, where our DFT code's match a calculation with all the electrons."}, "notes": ["A Bader charge is not an oxidation state: in a salt it's usually smaller, and in an alloy it also counts how the atoms share the space.", "Our own script averages the atoms' charges, and gives any maximum of the density on a bond between two like atoms of a non-metal or metalloid to those atoms.", "The values leave out spin–orbit coupling.", "The remaining notes are on the crystal's structure and ground state.", "The ground state's moments on uranium are the spins alone, without the orbital moments that spin–orbit coupling brings. The real moments on uranium, and their order, may be quite different, or they may vanish.", "In our tests on UO₂, CeO₂ and CeF₃, the gap in r²SCAN+U was about 1 to 3 eV too narrow (against the measured gaps in Chen and Kaltsoyannis, J. Phys. Chem. C 126, 11426, 2022; Lukens et al., Chemical Science, 2023; and Itoh et al., Journal of Luminescence, 2009).", "With spin–orbit coupling a gap in r²SCAN+U is usually too narrow, so it needn't be nearer the real one than the gap without.", "r²SCAN+U can choose the wrong magnetic order, or give one to a crystal that really has none."], "caution": "The crystal's structure or ground state is in some doubt; see the notes after the results.", "values": {"mean_charges_e": {"K": 0.88, "Tl": 0.71, "U": 2.02, "Br": -0.75}, "mean_basin_volumes_Å3": {"K": 24.0, "Tl": 33.3, "U": 22.9, "Br": 45.3}}, "structure": {"cell": {"a": 14.029, "b": 8.33, "c": 8.294, "beta": 124.01}, "sites": [["K", "4i", 0.2486, 0, 0.7117], ["Tl", "2a", 0, 0, 0], ["U", "2d", 0, 0.5, 0.5], ["Br", "4i", 0.2733, 0, 0.1311], ["Br", "8j", 0.0794, 0.2567, 0.3475]], "relaxed_in": "r²SCAN+U (U = 1 eV on uranium)", "starting_structure": "a calculated one from the Alexandria database"}, "ground_state": {"method": "r²SCAN+U", "program": "our DFT code", "energy_above_hull_meV_per_atom": 56, "magnetic_order": "ferromagnetic", "kind_of_order_is_decided_in_this_method": false}, "notes_on_the_results": {"notes": ["The basins leave out 6% of the cell, where the density is under 0.001 electrons per bohr³.", "The remaining notes are on the crystal's structure and ground state.", "The magnetic order is undecided, since the lowest states are too close to rank with confidence. The spins lie 8.2 Å or more apart and hardly couple, so they would be paramagnetic at all but the lowest temperatures.", "The gap depends on the order: in r²SCAN+U and on the same k-points, another state, with opposed spins and no net moment, has a gap that is 0.06 eV wider."]}, "run_times": {"this_property": ["Our DFT code, r²SCAN+U single point with Bader charges (10 atoms, 120 k-points, spin-polarised): 45 s on 16 vCPUs (Intel Xeon)."]}}